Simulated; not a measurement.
{"formula": "Na2Sr5Cl12", "space_group": "C2/m", "property": "band gap", "method": {"name": "HSE06, without phonons or spin–orbit coupling, but for the values that name the coupling", "program": "dft"}, "notes": ["Coordinates of k are in the reciprocal axes of the conventional cell."], "structure": {"cell": {"a": 16.076, "b": 7.398, "c": 9.399, "beta": 106.99}, "sites": [["Na", "4g", 0, 0.238, 0], ["Sr", "2c", 0, 0, 0.5], ["Sr", "4i", 0.3086, 0, 0.6525], ["Sr", "4i", 0.3177, 0, 0.1561], ["Cl", "4i", 0.0219, 0, 0.8018], ["Cl", "4i", 0.497, 0, 0.7827], ["Cl", "8j", 0.1531, 0.2516, 0.5677], ["Cl", "8j", 0.1755, 0.2606, 0.0981]], "relaxed_in": "r²SCAN+rVV10", "starting_structure": "a calculated one from the Alexandria database"}, "values": {"band_gap_eV": 6.08, "gap_type": "indirect, but nearly direct", "valence_top_at": "zone-boundary point k = (1, 0, 0)", "conduction_bottom_at": "Γ", "least_direct_gap_eV": 6.1, "least_direct_gap_at": "Γ", "band_gap_with_spin_orbit_eV": 6.07}, "ground_state": {"method": "r²SCAN+rVV10", "program": "dft", "energy_above_hull_meV_per_atom": 58, "band_gap_eV": 5.29, "magnetic_order": "none"}, "notes_on_the_results": {"notes": ["The gap with spin–orbit coupling is HSE06's, less the 0.01 eV that the coupling takes from the gap in r²SCAN on this structure."], "on_the_method": {"known_error": "In our tests on 19 halides to which it gave over 6 eV, HSE06 was 2 eV narrower than the measured gap on average."}}, "run_times": {"this_property": ["HSE06 single point with band energies (19 atoms, 15 k-points, bands at 6 k-points): 40 s on 16 vCPUs (Intel Xeon).", "r²SCAN single point (19 atoms, 3×3×3 k-mesh): 21 s on 4 vCPUs (Intel Xeon).", "r²SCAN single point (19 atoms, 75 k-points): 16 s on 16 vCPUs (Intel Xeon).", "r²SCAN single point with band energies, 2 runs (19 atoms, 3×3×3 k-mesh): 15 s (bands at 20 k-points) and 19 s (bands at 67 k-points) on 16 vCPUs (Intel Xeon).", "r²SCAN+SOC single point with band energies (19 atoms, 3×3×3 k-mesh, with a search for the band edges over many further k-points): 29 s on 16 vCPUs (Intel Xeon).", "Together these used 33 vCPU-minutes.", "Of these, the runs added for a study of the band edges with spin–orbit coupling (methods run: r²SCAN, r²SCAN+SOC) used 22 vCPU-minutes.", "A calculation may also rest on runs that weren't added for it."]}}